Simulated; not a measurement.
{"formula": "ZrO2", "space_group": "P4_2/nmc", "property": "lattice thermal conductivity", "of": {"temperature_K": 300}, "method": {"name": "the phonons' Boltzmann equation with three-phonon, four-phonon and isotope scattering, and wave-like tunnelling between branches, on forces from r²SCAN", "program": "The DFT code, phono3py 4.13 and FourPhonon 1.3, with our own scripts for the force constants", "known_error": "In our test of r²SCAN near 300 K on 7 crystals with such strongly damped phonons, it was typically a factor of 1.4 from the measured value, and mostly too low."}, "notes": ["The conductivity is a mean over directions, for the perfect lattice as it is at 0 K, whether or not that survives to this temperature.", "The force constants were fitted to the forces in 108 randomly displaced supercells, with Born charges found by perturbation theory with r²SCAN.", "The strongest bonds set the cubic forces' share, which says little of a loosely held atom.", "The carriers' medians are weighted by the heat that each mode carries, and that of the free path needn't be the product of the other two. These medians follow whichever modes still carry the heat, so more scattering can raise them.", "Branches are counted from the lowest at each wavevector.", "The phonons' mesh has 2,025 wavevectors, and a listed mode's share of the heat is that of all its equivalent wavevectors together. The modes nearest Γ also stand for the longer waves that the mesh misses, so their shares, and those of the lowest frequencies, depend on the mesh.", "Tunnelling between branches is in the conductivity, and is left out of the shares of the heat and of the medians. Tunnelling isn't calculated again for any figure in grains, with one isotope or without four-phonon scattering.", "The grains' walls are taken to scatter every phonon.", "Wavevectors q are in the reciprocal axes of the conventional cell.", "The remaining notes are on the crystal's structure and ground state.", "The gap in r²SCAN is typically 20 to 30% too narrow, by our tests."], "caution": "Some of these results are doubtful; see the notes after them.", "structure": {"origin_choice": 2, "cell": {"a": 3.601, "c": 5.228}, "sites": [["Zr", "2a", 0.75, 0.25, 0.75], ["O", "4d", 0.25, 0.25, 0.0532]], "relaxed_in": "r²SCAN", "starting_structure": "a calculated one from the Materials Project"}, "values": {"conductivity_W_per_m_K": 5.6, "conductivity_by_axis_W_per_m_K": {"a": 6.1, "b": 6.1, "c": 4.4}, "isotopically_pure_conductivity_W_per_m_K": 5.6, "conductivity_in_100_nm_grains_W_per_m_K": 4.8, "lattice_thermal_diffusivity_mm2_per_s": 2.0, "isochoric_heat_capacity_MJ_per_m3_K": 2.78, "heat_carriers": {"median_free_path_nm": 3.0, "median_speed_km_per_s": 4.1, "median_lifetime_ps": 0.9, "percent_of_heat_capacity_that_carries_half_the_heat": 6.9}, "frequency_below_which_heat_is_carried_cm-1": {"50%": 143, "90%": 416}, "percent_of_heat_by_frequency_cm-1": {"0 to 100": 38, "100 to 200": 28, "200 to 300": 13, "300 to 400": 10, "400 to 500": 5, "500 to 600": 5, "over 600": 1}, "percent_of_heat_by_branch": {"1": 10, "2": 23, "3": 20, "4": 5, "5": 6, "6": 6, "7 to 18": 30}, "modes_that_carry_the_most_heat": [{"branch": 3, "at": "q = (1/15, 0, 0)", "equivalent_wavevectors": 4, "frequency_cm-1": 48, "speed_km_per_s": 7.6, "lifetime_ps": 16, "percent_of_heat": 3.9}, {"branch": 2, "at": "q = (1/15, 0, 0)", "equivalent_wavevectors": 4, "frequency_cm-1": 31, "speed_km_per_s": 4.5, "lifetime_ps": 42, "percent_of_heat": 3.5}, {"branch": 2, "at": "q = (1/15, 0, 1/9)", "equivalent_wavevectors": 8, "frequency_cm-1": 45, "speed_km_per_s": 4.8, "lifetime_ps": 19, "percent_of_heat": 3.4}, {"branch": 3, "at": "q = (1/15, 1/15, 0)", "equivalent_wavevectors": 4, "frequency_cm-1": 75, "speed_km_per_s": 8.3, "lifetime_ps": 11, "percent_of_heat": 2.7}, {"branch": 2, "at": "q = (1/15, 1/15, 1/9)", "equivalent_wavevectors": 8, "frequency_cm-1": 52, "speed_km_per_s": 5.6, "lifetime_ps": 9.7, "percent_of_heat": 2.0}, {"branch": 3, "at": "q = (0, 0, 1/9)", "equivalent_wavevectors": 2, "frequency_cm-1": 50, "speed_km_per_s": 7.2, "lifetime_ps": 13, "percent_of_heat": 1.6}, {"branch": 1, "at": "q = (1/15, 0, 1/9)", "equivalent_wavevectors": 8, "frequency_cm-1": 34, "speed_km_per_s": 4.0, "lifetime_ps": 10, "percent_of_heat": 1.3}, {"branch": 3, "at": "q = (1/15, 0, 1/9)", "equivalent_wavevectors": 8, "frequency_cm-1": 57, "speed_km_per_s": 6.1, "lifetime_ps": 4.4, "percent_of_heat": 1.3}], "heat_capacity_weighted_anharmonic_linewidth_percent_of_frequency": 5.1, "cubic_forces_at_classical_thermal_displacements_percent_of_harmonic": 12, "four_phonon_percent_of_heat_carrying_phonons_scattering": 12, "tunnelling_percent_of_conductivity": 9}, "measured": ["Measured: thermal conductivity 2.3 W/(m K) (TZP ceramic).", "Measured: thermal conductivity 3 W/(m K) (tetragonal (Y-TZP), ceramic, yttria-stabilised).", "Measured: thermal conductivity 2.5 W/(m K) (tetragonal, ceramic, 293 K, Y2O3-stabilised (Y-TZP)).", "Measured: thermal conductivity 3 W/(m K) (tetragonal, ceramic, yttria-stabilised (Y-TZP))."], "ground_state": {"method": "r²SCAN", "program": "dft", "energy_above_hull_meV_per_atom": 27, "magnetic_order": "none"}, "notes_on_the_results": {"notes": ["The conductivity would be 13% higher without four-phonon scattering, and 3% lower in the relaxation-time approximation.", "Our own correction for the longest sound waves, which phono3py's mesh samples poorly, gives 7% of the conductivity.", "At 300 K its phonons are strongly damped. Heat then also shifts their frequencies, which is left out, and can change the value by a third or more.", "A separate calculation of its harmonic spectrum, by frozen waves, found no imaginary mode at its own wavevectors.", "The remaining notes are on the crystal's structure and ground state.", "The crystal lies 27 meV per atom above another structure of this formula, a measured one (COD 2300296) in space group P2_1/c."]}, "run_times": {"this_property": ["Drawing of randomly displaced supercells: 2 s on 4 vCPUs (AMD EPYC).", "r²SCAN single point, 112 runs: from 6 s (18 atoms, 12 k-points) to 36 s (30 atoms, 16 k-points) on 4 vCPUs, summing to 28 min.", "r²SCAN DFPT permittivity and Born charges with their ground state (6 atoms, 150 k-points, 600-point k-mesh for the field's response in a reduced basis): 32 s on 4 vCPUs (AMD EPYC).", "phono3py and FourPhonon, phonon Boltzmann transport with three-phonon scattering and randomly sampled four-phonon processes, after a fit of force constants to given forces (6 atoms, 2,025 three-phonon q-points): 3.9 min on 16 vCPUs (AMD EPYC).", "Together these used 2.9 vCPU-hours."]}}